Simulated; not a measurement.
{"formula": "CrO2", "space_group": "P4_2/mnm", "property": "magnetic ordering temperature, exchange couplings and magnons", "method": {"name": "r²SCAN linear response, with a classical Monte Carlo", "program": "The DFT code and UppASD 6.0.2"}, "notes": ["The spins are turned slightly, with all the electrons free to relax, and the energy is mapped on E = −Σ J e·e over pairs of unit vectors, so a positive J favours parallel spins.", "The response leaves out the U with which the crystal was relaxed.", "The Curie–Weiss temperature is much rougher than an ordering temperature, and can have the wrong sign where couplings compete.", "A coupling's neighbours are the number of such pairs that an atom of its first site has, on average.", "The remaining notes are on the crystal's structure and ground state.", "r²SCAN+U can choose the wrong magnetic order, or give one to a crystal that really has none."], "caution": "Some of these results are doubtful; see the notes after them.", "structure": {"cell": {"a": 4.41, "c": 2.925}, "sites": [["Cr", "2a", 0, 0, 0], ["O", "4f", 0.3025, 0.3025, 0]], "relaxed_in": "r²SCAN+U (U = 1 eV on Cr)", "starting_structure": "a calculated one from the Open Quantum Materials Database"}, "values": {"curie_temperature_K": 743, "mean_field_temperature_K": 995, "curie_weiss_temperature_K": 995, "model_keeps_the_order": true, "magnon_bandwidth_meV": 402, "spin_wave_stiffness_meV_Å2": 378, "exchange_stiffness_pJ_per_m": 11, "mean_spins_with_what_they_induce_μB": {"Cr": 2.0}, "chief_couplings": [{"pair": "Cr–Cr", "distance_Å": 2.93, "neighbours": 2, "J_meV": 32.7}, {"pair": "Cr–Cr", "distance_Å": 3.44, "neighbours": 8, "J_meV": 24.7}, {"pair": "Cr–Cr", "distance_Å": 4.41, "neighbours": 4, "J_meV": 2.4}, {"pair": "Cr–Cr", "distance_Å": 5.29, "neighbours": 8, "J_meV": 1.5}, {"pair": "Cr–Cr", "distance_Å": 5.38, "neighbours": 8, "J_meV": -0.9}, {"pair": "Cr–Cr", "distance_Å": 5.85, "neighbours": 2, "J_meV": -1.9}, {"pair": "Cr–Cr", "distance_Å": 6.24, "neighbours": 2, "J_meV": -3.4}, {"pair": "Cr–Cr", "distance_Å": 6.24, "neighbours": 2, "J_meV": -1.4}]}, "measured": ["The measured magnetic order is ferromagnetic (quoted by Lewis et al., arXiv:mtrl-th/9608006, 1996).", "The measured Curie temperature is 386.5 K, from Arrott plots of the magnetisation, on an epitaxial film (Yang et al., Physical Review B, 2001).", "The measured spin-wave stiffness is 112.3 meV Å², assuming an isotropic stiffness, from the magnetisation by Bloch's law (quoted by Sims et al., arXiv:0910.4671, 2009).", "A real order can be non-collinear, or repeat over a longer distance than any of the few arrangements that are calculated.", "Measured: Curie temperature 386.5 K (rutile, magnetic critical-point behavior).", "Measured: Curie temperature 386 K (rutile).", "Measured: Curie temperature 390 K (rutile, approximate)."], "ground_state": {"method": "r²SCAN+U", "program": "dft", "energy_above_hull_meV_per_atom": 0, "magnetic_order": "ferromagnetic"}, "notes_on_the_results": {"notes": ["An oxide or a halide without a gap is often a false metal, whose couplings can be far from the real crystal's.", "In this calculation it is a metal.", "All of one atom's couplings add up to: Cr +257 meV. The model fades them out between 12 and 24 Å, and each sum is of the faded ones, though the chief couplings are given whole.", "In the model this order is stable against every small turn, so no spiral, canting or other order lies lower.", "The magnons are from linear spin-wave theory without anisotropy. The higher magnons would be broadened by the electrons' spin flips.", "The response is on a k-mesh of 2,057 points, with a smearing of 0.1 eV.", "A metal's distant couplings converge slowly. In our test on 142 metals of up to 16 atoms, by the force theorem, a k-mesh 1.5 times as fine, with the couplings faded out by 36 Å, changed the mean-field temperature by a median 1%. It changed those stiffnesses and magnon speeds that we would give as values by a median 3%, and one in ten by over 14%, and it reversed the order's stability against small turns in 9 of the metals.", "The remaining notes are on the crystal's structure and ground state.", "The crystal's relaxation began in space group Pnnm with 6 atoms in the primitive cell, and ended within 0.03 Å of the higher symmetry of space group P4_2/mnm.", "The crystal comes out as a metal with its U, which suits insulators: a U favours moments, and an order of charges or orbitals that would open a gap can be missed."]}, "run_times": {"this_property": ["r²SCAN single point (6 atoms, 250 k-points, spin-polarised, light settings): 7 s on 4 vCPUs (Intel Xeon).", "r²SCAN single point with exchange couplings (6 atoms, 2,057 k-points, spin-polarised): 5.2 min on 4 vCPUs (Intel Xeon).", "UppASD, classical Heisenberg Monte Carlo temperature scan with the model's ground state and spin waves (2 spins and 2,056 couplings per cell, supercells of some thousands of spins): 6.7 min on 2 vCPUs (AMD EPYC).", "Together these used 35 vCPU-minutes."]}}